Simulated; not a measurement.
{"formula": "InGaAs2", "space_group": "I-42d", "property": "shifts of the vibrations at Γ with pressure", "method": {"name": "harmonic modes at Γ, from force constants by displacements in r²SCAN+rVV10, in cells with 2% less and more volume, with the shape and atoms relaxed", "program": "The DFT code, with our own scripts for the modes and their slopes", "known_error": "In our tests on 14 insulators without moments, half of 62 measured slopes, all under 10 cm⁻¹ per GPa, were met within 0.4, and nine in ten within 1.1."}, "notes": ["A Grüneisen parameter is −d ln ν/d ln V, and a slope is that times the frequency over the bulk modulus, both at zero pressure and 0 K.", "In our tests, two codes' Grüneisen parameters differed by up to 0.15 for lines above 170 cm⁻¹, and mostly by up to 0.4 for those from 90 to 150, and none under 90 was compared. For a line near 90 cm⁻¹ that pressure softens fast, they were −5.9 and −4.4.", "Polar modes are taken at their transverse frequencies."], "caution": "The crystal's structure or ground state is in some doubt; see the notes after the results.", "structure": {"cell": {"a": 5.875, "c": 11.654}, "sites": [["In", "4a", 0, 0, 0], ["Ga", "4b", 0, 0, 0.5], ["As", "8d", 0.2757, 0.25, 0.125]], "relaxed_in": "r²SCAN+rVV10", "starting_structure": "a calculated one from the Alexandria database"}, "values": {"highest_mode_slope_cm-1_per_GPa": 6.2, "highest_mode_gruneisen_parameter": 1.59, "least_gruneisen_parameter_of_modes_from_50_cm-1": -1.6, "modes": [{"frequency_cm-1": 61, "symmetry": "E", "allowed_in": "Raman and infrared", "gruneisen_parameter": -1.6, "slope_cm-1_per_GPa": -1.4, "kinetic_energy_and_motion": "In 53%, As 34%"}, {"frequency_cm-1": 79, "symmetry": "B1", "allowed_in": "Raman", "gruneisen_parameter": -0.1, "slope_cm-1_per_GPa": -0.2, "kinetic_energy_and_motion": "In 55%, As 26%, Ga 20%"}, {"frequency_cm-1": 80, "symmetry": "B2", "allowed_in": "Raman and infrared", "gruneisen_parameter": -0.2, "slope_cm-1_per_GPa": -0.2, "kinetic_energy_and_motion": "In 37%, Ga 34%, As 29%"}, {"frequency_cm-1": 97, "symmetry": "E", "allowed_in": "Raman and infrared", "gruneisen_parameter": -0.2, "slope_cm-1_per_GPa": -0.2, "kinetic_energy_and_motion": "Ga 41%, As 38%, In 21%"}, {"frequency_cm-1": 175, "symmetry": "E", "allowed_in": "Raman and infrared", "gruneisen_parameter": 1.19, "slope_cm-1_per_GPa": 3.1, "kinetic_energy_and_motion": "In 50%, Ga 42%"}, {"frequency_cm-1": 190, "symmetry": "A2", "allowed_in": "neither Raman nor infrared", "gruneisen_parameter": 1.28, "slope_cm-1_per_GPa": 3.6, "kinetic_energy_and_motion": "As 100%"}, {"frequency_cm-1": 191, "symmetry": "A1", "allowed_in": "Raman", "gruneisen_parameter": 1.34, "slope_cm-1_per_GPa": 3.8, "kinetic_energy_and_motion": "As 100%"}, {"frequency_cm-1": 202, "symmetry": "B1", "allowed_in": "Raman", "gruneisen_parameter": 1.01, "slope_cm-1_per_GPa": 3.0, "kinetic_energy_and_motion": "In 43%, Ga 42%"}, {"frequency_cm-1": 211, "symmetry": "A2", "allowed_in": "neither Raman nor infrared", "gruneisen_parameter": 1.32, "slope_cm-1_per_GPa": 4.2, "kinetic_energy_and_motion": "As 100%; stretches Ga–As"}, {"frequency_cm-1": 219, "symmetry": "E", "allowed_in": "Raman and infrared", "gruneisen_parameter": 1.45, "slope_cm-1_per_GPa": 4.7, "kinetic_energy_and_motion": "As 67%, In 33%"}, {"frequency_cm-1": 223, "symmetry": "B2", "allowed_in": "Raman and infrared", "gruneisen_parameter": 1.17, "slope_cm-1_per_GPa": 3.9, "kinetic_energy_and_motion": "As 69%, In 29%"}, {"frequency_cm-1": 239, "symmetry": "E", "allowed_in": "Raman and infrared", "gruneisen_parameter": 1.54, "slope_cm-1_per_GPa": 5.5, "kinetic_energy_and_motion": "As 56%, Ga 36%; stretches Ga–As"}, {"frequency_cm-1": 251, "symmetry": "B1", "allowed_in": "Raman", "gruneisen_parameter": 1.54, "slope_cm-1_per_GPa": 5.8, "kinetic_energy_and_motion": "As 60%, Ga 38%; stretches Ga–As"}, {"frequency_cm-1": 251, "symmetry": "E", "allowed_in": "Raman and infrared", "gruneisen_parameter": 1.58, "slope_cm-1_per_GPa": 5.9, "kinetic_energy_and_motion": "As 53%, Ga 46%; stretches Ga–As"}, {"frequency_cm-1": 262, "symmetry": "B2", "allowed_in": "Raman and infrared", "gruneisen_parameter": 1.59, "slope_cm-1_per_GPa": 6.2, "kinetic_energy_and_motion": "As 57%, Ga 43%; stretches Ga–As"}], "bulk_modulus_GPa": 67, "percent_change_of_axes_for_1_percent_of_volume": {"a": 0.33, "c": 0.34}}, "ground_state": {"method": "r²SCAN+rVV10", "program": "dft", "energy_above_hull_meV_per_atom": 8, "magnetic_order": "none"}, "notes_on_the_results": {"notes": ["A separate calculation of its harmonic spectrum, by frozen waves, found no imaginary mode at its own wavevectors.", "The remaining notes are on the crystal's structure and ground state.", "Only estimates put some other structures of this formula higher, so one may still be lower. They rest partly on a stored DFT result in the DFT code's r²SCAN, shifted by a fit to the scale of the DFT code's r²SCAN+rVV10, and partly on a structure that a learned potential relaxed, and DFT didn't.", "At its size, the gap in r²SCAN+rVV10 is typically 20 to 40% too narrow, by our tests, and can be under half the real one."]}, "run_times": {"this_property": ["r²SCAN+rVV10 relaxation in a fixed cell, 5 runs (8 atoms, 200 k-points): from 6 s (1 step) to 13 s (3 steps) on 16 vCPUs (AMD EPYC), summing to 47 s.", "r²SCAN+rVV10 finite-difference Γ-point phonons with their ground state, 3 runs (8 atoms, 200 k-points): 68 s to 2.0 min each on 16 vCPUs (AMD EPYC), summing to 4.3 min.", "Together these used 81 vCPU-minutes."]}}